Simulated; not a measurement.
{"formula": "NiRu2PtAl4", "space_group": "R-3m", "property": "Bader charges", "method": {"name": "r²SCAN, with Bader's analysis of the density", "program": "our DFT code", "known_error": "In our tests on over 100 crystals, our DFT code's and VASP's mean charges of an element differed by 0.01 e in the median, and by about 0.3 e at most, in perchlorates, where our DFT code's match a calculation with all the electrons."}, "notes": ["Sites are numbered by element in the order of the structure's list, and are given only where an element's atoms differ by 0.05 e or more.", "A Bader charge is not an oxidation state: in a salt it's usually smaller, and in an alloy it also counts how the atoms share the space.", "Our own script averages the atoms' charges, and gives any maximum of the density on a bond between two like atoms of a non-metal or metalloid to those atoms.", "Electrons between the atoms, as in an electride, count as an atom's unless the density has a maximum there.", "The values leave out spin–orbit coupling."], "structure": {"cell": {"a": 4.192, "c": 20.569}, "sites": [["Ni", "3a", 0, 0, 0], ["Ru", "6c", 0, 0, 0.2506], ["Pt", "3b", 0, 0, 0.5], ["Al", "6c", 0, 0, 0.1218], ["Al", "6c", 0, 0, 0.3725]], "relaxed_in": "r²SCAN", "starting_structure": "a calculated one from the Alexandria database"}, "values": {"mean_charges_e": {"Ni": -1.26, "Ru": -2.28, "Pt": -2.53, "Al": 2.09}, "charges_of_unlike_sites_e": {"Al1": 2.13, "Al2": 2.04}, "mean_basin_volumes_Å3": {"Ni": 15.9, "Ru": 22.5, "Pt": 23.7, "Al": 5.0}}, "ground_state": {"method": "r²SCAN", "program": "our DFT code", "energy_above_hull_meV_per_atom": 46, "magnetic_order": "none"}, "run_times": {"this_property": ["Our DFT code, r²SCAN single point with Bader charges (8 atoms, 864 k-points): 18 s on 4 vCPUs (AMD EPYC)."]}}